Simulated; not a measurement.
{"formula": "BiInS3", "space_group": "P2_1/m", "property": "point defect", "of": {"defect": "Sn on Bi's site"}, "method": {"name": "DD-RSH-CAM supercell at one k-point, with the atoms held where r²SCAN+rVV10 left them after a search in PBEsol, and corrected for its size", "program": "VASP 6.6.1, with our DFT code for the band gap and the permittivities, and pydefect 0.10.1 for the correction", "known_error": "Seventeen donors' levels were 0.19 eV from measured ones on average, but the six deeper than 0.1 eV were 0.4 off and the worst 1.7."}, "notes": ["Charges from +1 to −1 were calculated, in a supercell of 50 atoms whose images lie 10.2 Å apart. There, at one mean-value k-point, away from Γ, VASP relaxed nine defect structures with PBEsol, and then, with r²SCAN+rVV10, the best at each charge that the defect held. A relaxation stops, often at its first step in the second functional, once it is predicted to gain under 4 meV more in the first or 8 meV in the second, and that gain is counted. One that runs out of steps may have up to 50 meV left. The size correction (after Kumagai and Oba) uses a static permittivity of 14 to 48 by axis.", "Only the nearest neighbours are listed, so longer bonds may be left out.", "The remaining notes are on the crystal's structure and ground state.", "Without spin–orbit coupling, the gap in r²SCAN+rVV10 of a compound of Pb, Bi or Po can be far wider than the real one, as it is in PbTe and Bi₂Te₃.", "With spin–orbit coupling a gap in r²SCAN+rVV10 is usually too narrow, so it needn't be nearer the real one than the gap without."], "caution": "The crystal's structure or ground state is in some doubt; see the notes after the results.", "values": {"host_band_gap_eV": 2.08, "stable_charges": [1, -1], "transition_levels": [{"charges": "+1/-1", "above_valence_band_eV": 1.28, "below_conduction_band_eV": 0.8}]}, "structure": {"cell": {"a": 6.535, "b": 3.887, "c": 9.791, "beta": 92.66}, "sites": [["Bi", "2e", 0.1092, 0.25, 0.3512], ["In", "2e", 0.7436, 0.25, 0.9946], ["S", "2e", 0.0713, 0.25, 0.851], ["S", "2e", 0.4269, 0.25, 0.1474], ["S", "2e", 0.748, 0.25, 0.4799]], "relaxed_in": "r²SCAN+rVV10", "starting_structure": "a calculated one from the Materials Project"}, "ground_state": {"method": "r²SCAN+rVV10", "program": "our DFT code", "energy_above_hull_meV_per_atom": 29, "magnetic_order": "none"}, "notes_on_the_results": {"notes": ["VASP then ran DD-RSH-CAM on three of the defect's structures and on the perfect cell, with the atoms held. Those are the states that were stable in r²SCAN or might become so, and the hybrid hasn't tested any other charge. The valence-band top is the perfect cell's highest level, moved by r²SCAN's step from its k-point to the true top, and the gap of 2.1 eV is DD-RSH-CAM's by our DFT code. These values leave out spin–orbit coupling, which narrows the ground state's gap by 0.50 eV. DD-RSH-CAM's share of exact exchange falls from 100% at short range to 11% at long range, which is the inverse of the crystal's electronic permittivity, and is half way between at 0.4 Å.", "As the Fermi level rises through the gap, the defect's charge goes from +1 to −1. (+1/−1) lies 1.28 eV above the valence-band top and 0.80 eV below the conduction-band bottom. It takes more than one electron at once (negative U), and there the charge 0 lies 0.15 eV higher.", "Counting from the valence-band top, the study from r²SCAN+rVV10's energies, in HSE06's gap of 2.0 eV, has (+1/−1) at 1.14 eV. That puts (+1/−1) 0.82 eV below HSE06's conduction-band bottom.", "At a charge of −1, it has 6 S at 2.68 to 3.01 Å, where Bi had 6 S at 2.69 to 2.98 Å. At a charge of +1, it has 6 S at 2.55 to 2.66 Å, where Bi had 6 S at 2.69 to 2.98 Å.", "The remaining notes are on the crystal's structure and ground state.", "The crystal lies 29 meV per atom above another structure of this formula, one built by analogy with a form of InSbS₃, in space group Pnma."]}, "run_times": {"this_property": ["Our DFT code, r²SCAN DFPT permittivity and Born charges with their ground state (10 atoms, 60 k-points, further k-points of its own for the field's response): 39 s on 16 vCPUs (AMD EPYC).", "Our DFT code, RPA@r²SCAN dielectric matrix at one q-point with its ground state (10 atoms, 2 k-points, 1,036 empty bands, 150 eV screening cutoff): 19 s on 16 vCPUs (AMD EPYC).", "Our DFT code, DD-RSH-CAM single point (10 atoms, 36 k-points): 67 s on 16 vCPUs (AMD EPYC).", "Our DFT code, DD-RSH-CAM's screened stand-in single point with band energies (10 atoms, 36 k-points, bands at 5 k-points): 90 s on 16 vCPUs (AMD EPYC).", "Our DFT code, r²SCAN single point, 2 runs (10 atoms): 7 s (36 k-points) and 39 s (150 k-points) on 4 vCPUs.", "Our DFT code, r²SCAN single point with band energies (10 atoms, 36 k-points, bands at 102 k-points): 7 s on 16 vCPUs (Intel Xeon).", "Our DFT code, r²SCAN single point with band energies, 4 runs (10 atoms): from 8 s (72 k-points, bands at 4 k-points) to 15 s (36 k-points, bands at 46 k-points) on 4 vCPUs (Intel Xeon), summing to 48 s.", "Our DFT code, HSE06 single point with band energies (10 atoms, 36 k-points, bands at 5 k-points): 73 s on 16 vCPUs (AMD EPYC).", "Our DFT code, r²SCAN DFPT Γ-point phonons, permittivity and Born charges with their ground state (10 atoms, 60 k-points, further k-points of its own for the field's response): 84 s on 4 vCPUs (AMD EPYC 9R45).", "pydefect, finite-size charge corrections, 10 runs: 2 to 3 s each on 4 vCPUs (AMD EPYC), summing to 24 s.", "Its runs, timed or not, include those on the perfect crystal, and the semilocal search for the defect's structures."]}}